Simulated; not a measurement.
{"formula": "PdTi6N4", "space_group": "Cmcm", "property": "orbital make-up of the electronic states", "method": {"name": "r²SCAN, with Löwdin's projections of the states", "program": "our DFT code", "known_error": "In our tests on 61 crystals, our DFT code and VASP agreed within 0.05 eV on a centre and 1 point on a share nine times in ten, but another choice of orbitals often changes a share by 10 to 60% of itself, and typically moves a centre by 0.1 eV, or by 0.3 for an early metal's d and 0.7 for a metal's p."}, "notes": ["Our DFT code projects the states on free atoms' orbitals, made orthogonal by Löwdin's method, and our own script averages over energy, so counts and shares are approximate.", "A shell's centre is the mean energy of the middle 80% of its filled states, over all its element's atoms, and its marks are the means around their 10% and 90% points. Its count includes its share of the bonds, so a formally empty shell has one too.", "What a shell has below the lowest energy that is counted, as in the 2s bands of N, O and F, is left out, so its count can be short.", "Energies are from the Fermi level, and states are counted down to −12 eV. A shell may have gaps between its marks, so its centre is a mean and needn't be a level. Weight in a distant band can pull a mark far out, and the centre too.", "Densities of states are of both spins, and are converged to about 5%, except beside narrow peaks and in dips. Those at the Fermi level are averaged over about 0.1 eV, so beside a steep edge they take in its tail.", "The rest of the states lies in shells that aren't named, such as most elements' outer s, or in no orbital, as between the atoms. Most metals' empty p shells aren't projected on, so their neighbours' counts and shares take in part of that weight."], "values": {"filled_shells": {"Pd 4d": {"electrons_per_atom": 9.1, "centre_eV": -4.17, "lower_mark_eV": -5.2, "upper_mark_eV": -3.0}, "Ti 3d": {"electrons_per_atom": 2.6, "centre_eV": -2.96, "lower_mark_eV": -6.1, "upper_mark_eV": -0.4}, "N 2p": {"electrons_per_atom": 4.2, "centre_eV": -5.43, "lower_mark_eV": -6.8, "upper_mark_eV": -4.0}}, "states_at_the_fermi_level_per_eV_per_atom": 0.44, "mean_states_per_eV_per_atom_in_ranges_from_the_fermi_level": {"−1.5 to 0 eV": 0.5, "−0.3 to 0 eV": 0.48, "0 to 0.3 eV": 0.45, "0 to 1.5 eV": 0.67}, "shares_at_the_fermi_level_percent": {"Ti 3d": 82, "N 2p": 5, "Pd 4d": 5, "the rest": 8}, "states_at_the_fermi_level_per_eV_per_atom_of_its_element": {"Pd 4d": 0.24, "Ti 3d": 0.65, "N 2p": 0.064}}, "structure": {"cell": {"a": 3.037, "b": 10.279, "c": 16.011}, "sites": [["Pd", "4c", 0, 0.1629, 0.25], ["Ti", "4a", 0, 0, 0], ["Ti", "4c", 0, 0.8599, 0.25], ["Ti", "8f", 0, 0.2785, 0.0777], ["Ti", "8f", 0, 0.4645, 0.6468], ["N", "8f", 0, 0.0932, 0.6203], ["N", "8f", 0, 0.3627, 0.5392]], "relaxed_in": "r²SCAN", "starting_structure": "a calculated one from the Alexandria database"}, "ground_state": {"method": "r²SCAN", "program": "our DFT code", "energy_above_hull_meV_per_atom": 29, "magnetic_order": "none"}, "notes_on_the_results": {"notes": ["Within 1.5 eV of the Fermi level the density of states, per eV and atom and averaged over about 0.1 eV, is highest (1.01) at +1.15 eV. Within 1.5 eV of the Fermi level it is lowest (0.38) at −0.80 eV."]}, "run_times": {"this_property": ["Our DFT code, r²SCAN single point with density of states (22 atoms, 432 k-points, 1,936-point k-mesh for the density of states): 1.9 min on 16 vCPUs (Intel Xeon)."]}}